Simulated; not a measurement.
{"formula": "La5AgTe4", "space_group": "Immm", "property": "plasma frequency and Fermi velocity", "method": {"name": "r²SCAN+rVV10", "program": "The DFT code and BoltzTraP2 26.3.1", "known_error": "In our tests on 28 metals, its plasma frequencies missed the measured ones by 13% in the median and were mostly too high, most of all in the magnets Fe and FeSn, at 1.7 and 2.6 times the measured."}, "notes": ["BoltzTraP2 interpolated the bands from 2186 irreducible k-points. The sums over the Fermi surface are at 300 K, without spin–orbit coupling. The plasma frequency is Drude's, unscreened. All electrons are taken to have one mean free path λ, which isn't calculated. Correlations that make electrons heavier are left out."], "values": {"plasma_frequency_eV": 2.2, "rms_fermi_velocity_1e5_m_per_s": 3.14, "resistivity_times_mean_free_path_1e-16_ohm_m2": 35.1, "lowest_plasma_frequency_eV": 1.48, "highest_plasma_frequency_eV": 2.71, "resistivity_times_mean_free_path_along_best_axis_1e-16_ohm_m2": 23.9, "resistivity_times_mean_free_path_along_worst_axis_1e-16_ohm_m2": 71.5}, "structure": {"cell": {"a": 4.481, "b": 6.468, "c": 22.946}, "sites": [["Ag", "2a", 0, 0, 0], ["La", "2d", 0.5, 0, 0.5], ["La", "4j", 0.5, 0, 0.0948], ["La", "4j", 0.5, 0, 0.3001], ["Te", "4i", 0, 0, 0.1979], ["Te", "4i", 0, 0, 0.3992]], "relaxed_in": "r²SCAN+rVV10", "starting_structure": "a calculated one from the Alexandria database"}, "ground_state": {"method": "r²SCAN+rVV10", "program": "dft", "energy_above_hull_meV_per_atom": 31, "magnetic_order": "none"}, "notes_on_the_results": {"notes": ["The plasma frequency is 2.71 eV along a, 2.23 along c and 1.48 along b, with a root mean square of 2.20. On their own k-mesh, these sums have 0.62 states per eV and atom at the Fermi level.", "The resistivity times λ is 23.9 × 10⁻¹⁶ Ω m² along a, 33.9 along c and 71.5 along b, with a harmonic mean of 35.1."]}, "run_times": {"this_property": ["r²SCAN+rVV10 single point with band energies, 10 runs (10 atoms, 200 k-points): from 14 s (bands at 59 k-points) to 62 s (bands at 1,093 k-points) on 16 vCPUs (AMD EPYC), summing to 5.3 min.", "BoltzTraP2, band interpolation and Boltzmann transport, 5 runs (10 atoms, 6 bands): from 3 s (59 irreducible k-points) to 25 s (2,186 irreducible k-points) on 4 vCPUs (AMD EPYC), summing to 39 s.", "Together these used 87 vCPU-minutes."]}}